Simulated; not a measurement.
{"material": "amorphous Hf₀.₉Sr₀.₁O₁.₁₆N₀.₅ on GaN", "family": "amorphous insulators on GaN and silicon carbide", "design": {"channel": "GaN", "host": "Hf", "guest": "Sr", "share": 0.1, "nitrogen": 0.3}, "what": "one periodic stack of amorphous Hf₀.₉Sr₀.₁O₁.₁₆N₀.₅ and GaN(0001), with two interfaces", "formula": "Ga120Hf36Sr4H18N142O52", "method": "Quenched from the melt with the learned potential PET-MAD, and partly relaxed in r²SCAN with the channel's inner planes held. The barriers use this stack's line-up, HSE06 edges for the channel, and dielectric-dependent PBE0 edges for the vibrating glass. The channel is two mirrored halves, whose backs are capped with hydrogen and face each other across a gap.", "check_against_measurements": {"summary": "Barriers for holes were compared with 18 photoemission values from three groups, mostly of simple oxides on GaN. A change of insulator within one group's values was 0.63 eV off, against 1.03 eV for predicting no change, but among the metal oxides alone it was hardly better than predicting no change. Barriers for electrons failed the same check (1.6 eV off, no better than no change), and oxynitrides, the interface's own dipole and the other properties are unchecked.", "properties": {"barrier for holes": {"bar": "missed, with an error in a change of 0.63 eV, where 0.5 was allowed and predicting no change gives 1.03", "least_change_taken_as_resolved": "0.65 eV"}}, "failed": {"barrier for electrons": "an error in a change of 1.63 eV, against a bar of 0.50 and 1.60 for predicting no change"}}, "known_limit": "Against 12 measured cases on GaN and SiC, ten of this method's conduction edges were within about 0.8 eV, as often high as low. MgO's was about 3 eV too low, and that of an oxide of Al and Ti 1.5 eV too high. So a change in the barrier for electrons between insulators was no better than predicting none.", "caveats": ["By our own rule, a cell is partly crystallised if its cations' strongest Bragg peak is over half a perfect crystal's. Glassy ones have 0.15 to 0.4 of it, and some lie between.", "The hybrid's gaps of these glasses can miss those of real films by about 2 eV either way. Silica's is 9.9 eV against a measured 8.9 (Afanas'ev and Stesmans, 2000), and MgO's barriers on GaN are 2.3 eV for holes and 0.1 for electrons, against a measured 1.2 and 2.8 (Supardan and colleagues, 2019)."], "against_photoemission": "This very pair wasn't compared. In the check's HfO₂ on GaN, the barrier for holes is 0.31 eV above the median of 2 series of measurements (whose values span 1.3 eV). Nitrogen moves the valence edge, and this design may miss by another amount.", "quench_ps": 13.8, "partly_crystallised": false, "strongest_bragg_peak_of_the_cations": 0.495, "barriers_ev": {"electrons": 0.994, "holes": 0.076}, "r2scan_gap_at_one_k_point_ev": 1.731, "largest_force_left_ev_angstrom": 0.068, "structure_from_learned_potential": {"lattice_angstrom": [[9.567, 5.524, 0.0], [-9.567, 5.524, 0.0], [0.0, 0.0, 44.993]], "sites_fractional": [["Ga", 0.0007, 0.5053, 0.6245], ["Ga", 0.1671, 0.8376, 0.6245], ["Ga", 0.0011, 0.0047, 0.6228], ["Ga", 0.1706, 0.3412, 0.6216], ["Ga", 0.3343, 0.6723, 0.6249], ["Ga", 0.335, 0.1717, 0.6235], ["Ga", 0.5037, 0.5092, 0.6238], ["Ga", 0.6674, 0.8387, 0.6237], ["Ga", 0.5001, 0.0039, 0.625], ["Ga", 0.6669, 0.3381, 0.6228], ["Ga", 0.8347, 0.6732, 0.6228], ["Ga", 0.8346, 0.1711, 0.6218], ["N", 0.1665, 0.671, 0.6102], ["N", 0.3343, 0.0048, 0.61], ["N", 0.1695, 0.1715, 0.609], ["N", 0.3368, 0.5076, 0.6091], ["N", 0.5008, 0.84, 0.6095], ["N", 0.5008, 0.3385, 0.6098], ["N", 0.6685, 0.672, 0.6084], ["N", 0.8347, 0.005, 0.6086], ["N", 0.6656, 0.1703, 0.61], ["N", 0.833, 0.5042, 0.6095], ["N", 0.0024, 0.8379, 0.6093], ["N", 0.0021, 0.3393, 0.6089], ["Ga", 0.1668, 0.6672, 0.5665], ["Ga", 0.3336, 0.0004, 0.5663], ["Ga", 0.1672, 0.1671, 0.5657], ["Ga", 0.3343, 0.5017, 0.5659], ["Ga", 0.5001, 0.8342, 0.5663], ["Ga", 0.4999, 0.3341, 0.566], ["Ga", 0.6669, 0.6674, 0.5656], ["Ga", 0.8332, 0.0, 0.5656], ["Ga", 0.6657, 0.1664, 0.566], ["Ga", 0.8335, 0.5006, 0.566], ["Ga", 0.0007, 0.8337, 0.5659], ["Ga", 0.0004, 0.3345, 0.5656], ["N", 0.0, 0.5, 0.5516], ["N", 0.1667, 0.8333, 0.5516], ["N", 0.0, 0.0, 0.5516], ["N", 0.1667, 0.3333, 0.5516], ["N", 0.3333, 0.6667, 0.5516], ["N", 0.3333, 0.1667, 0.5516], ["N", 0.5, 0.5, 0.5516], ["N", 0.6667, 0.8333, 0.5516], ["N", 0.5, 0.0, 0.5516], ["N", 0.6667, 0.3333, 0.5516], ["N", 0.8333, 0.6667, 0.5516], ["N", 0.8333, 0.1667, 0.5516], ["Ga", 0.0, 0.5, 0.5081], ["Ga", 0.1667, 0.8333, 0.5081], ["Ga", 0.0, 0.0, 0.5081], ["Ga", 0.1667, 0.3333, 0.5081], ["Ga", 0.3333, 0.6667, 0.5081], ["Ga", 0.3333, 0.1667, 0.5081], ["Ga", 0.5, 0.5, 0.5081], ["Ga", 0.6667, 0.8333, 0.5081], ["Ga", 0.5, 0.0, 0.5081], ["Ga", 0.6667, 0.3333, 0.5081], ["Ga", 0.8333, 0.6667, 0.5081], ["Ga", 0.8333, 0.1667, 0.5081], ["N", 0.1667, 0.6667, 0.4939], ["N", 0.3333, 1.0, 0.4939], ["N", 0.1667, 0.1667, 0.4939], ["N", 0.3333, 0.5, 0.4939], ["N", 0.5, 0.8333, 0.4939], ["N", 0.5, 0.3333, 0.4939], ["N", 0.6667, 0.6667, 0.4939], ["N", 0.8333, 1.0, 0.4939], ["N", 0.6667, 0.1667, 0.4939], ["N", 0.8333, 0.5, 0.4939], ["N", 0.0, 0.8333, 0.4939], ["N", 1.0, 0.3333, 0.4939], ["Ga", 0.1667, 0.6667, 0.4504], ["Ga", 0.3333, 1.0, 0.4504], ["Ga", 0.1667, 0.1667, 0.4504], ["Ga", 0.3333, 0.5, 0.4504], ["Ga", 0.5, 0.8333, 0.4504], ["Ga", 0.5, 0.3333, 0.4504], ["Ga", 0.6667, 0.6667, 0.4504], ["Ga", 0.8333, 1.0, 0.4504], ["Ga", 0.6667, 0.1667, 0.4504], ["Ga", 0.8333, 0.5, 0.4504], ["Ga", 0.0, 0.8333, 0.4504], ["Ga", 1.0, 0.3333, 0.4504], ["N", 0.0, 0.5, 0.4362], ["N", 0.1667, 0.8333, 0.4362], ["N", 0.0, 0.0, 0.4362], ["N", 0.1667, 0.3333, 0.4362], ["N", 0.3333, 0.6667, 0.4362], ["N", 0.3333, 0.1667, 0.4362], ["N", 0.5, 0.5, 0.4362], ["N", 0.6667, 0.8333, 0.4362], ["N", 0.5, 0.0, 0.4362], ["N", 0.6667, 0.3333, 0.4362], ["N", 0.8333, 0.6667, 0.4362], ["N", 0.8333, 0.1667, 0.4362], ["Ga", 0.0, 0.5, 0.3927], ["Ga", 0.1667, 0.8333, 0.3927], ["Ga", 0.0, 0.0, 0.3927], ["Ga", 0.1667, 0.3333, 0.3927], ["Ga", 0.3333, 0.6667, 0.3927], ["Ga", 0.3333, 0.1667, 0.3927], ["Ga", 0.5, 0.5, 0.3927], ["Ga", 0.6667, 0.8333, 0.3927], ["Ga", 0.5, 0.0, 0.3927], ["Ga", 0.6667, 0.3333, 0.3927], ["Ga", 0.8333, 0.6667, 0.3927], ["Ga", 0.8333, 0.1667, 0.3927], ["N", 0.1667, 0.6667, 0.3785], ["N", 0.3333, 1.0, 0.3785], ["N", 0.1667, 0.1667, 0.3785], ["N", 0.3333, 0.5, 0.3785], ["N", 0.5, 0.8333, 0.3785], ["N", 0.5, 0.3333, 0.3785], ["N", 0.6667, 0.6667, 0.3785], ["N", 0.8333, 1.0, 0.3785], ["N", 0.6667, 0.1667, 0.3785], ["N", 0.8333, 0.5, 0.3785], ["N", 0.0, 0.8333, 0.3785], ["N", 1.0, 0.3333, 0.3785], ["H", 0.3333, 1.0, 0.3558], ["H", 0.1667, 0.1667, 0.3558], ["H", 0.3333, 0.5, 0.3558], ["H", 0.5, 0.8333, 0.3558], ["H", 0.6667, 0.6667, 0.3558], ["H", 0.6667, 0.1667, 0.3558], ["H", 0.8333, 0.5, 0.3558], ["H", 0.0, 0.8333, 0.3558], ["H", 1.0, 0.3333, 0.3558], ["Ga", 0.9912, 0.4965, 0.9983], ["Ga", 0.1643, 0.8395, 0.9971], ["Ga", 0.9962, 0.0047, 0.9984], ["Ga", 0.1619, 0.3276, 0.0063], ["Ga", 0.3301, 0.668, 0.007], ["Ga", 0.3329, 0.1595, 0.9998], ["Ga", 0.5031, 0.4986, 0.9992], ["Ga", 0.6645, 0.827, 0.9982], ["Ga", 0.5007, 0.995, 0.9992], ["Ga", 0.6618, 0.3343, 0.0029], ["Ga", 0.8311, 0.6672, 0.003], ["Ga", 0.823, 0.1637, 0.997], ["N", 0.1605, 0.6658, 0.0123], ["N", 0.3328, 0.9936, 0.0145], ["N", 0.168, 0.1654, 0.0151], ["N", 0.3314, 0.4984, 0.0125], ["N", 0.5007, 0.828, 0.0152], ["N", 0.4921, 0.3307, 0.0153], ["N", 0.6623, 0.6642, 0.0151], ["N", 0.8257, 0.9985, 0.0128], ["N", 0.6621, 0.1653, 0.0147], ["N", 0.8324, 0.5001, 0.0158], ["N", 0.9988, 0.8388, 0.0142], ["N", 0.9961, 0.3321, 0.0129], ["Ga", 0.1637, 0.6672, 0.0577], ["Ga", 0.3334, 0.9989, 0.0574], ["Ga", 0.1669, 0.1643, 0.0585], ["Ga", 0.3348, 0.4996, 0.0588], ["Ga", 0.5026, 0.8351, 0.0586], ["Ga", 0.4987, 0.3325, 0.0581], ["Ga", 0.6662, 0.667, 0.058], ["Ga", 0.8324, 0.9998, 0.0567], ["Ga", 0.6662, 0.166, 0.0576], ["Ga", 0.8331, 0.4999, 0.0585], ["Ga", 0.0006, 0.8349, 0.0574], ["Ga", 0.9972, 0.3328, 0.0577], ["N", 0.0, 0.5, 0.0719], ["N", 0.1667, 0.8333, 0.0719], ["N", 0.0, 0.0, 0.0719], ["N", 0.1667, 0.3333, 0.0719], ["N", 0.3333, 0.6667, 0.0719], ["N", 0.3333, 0.1667, 0.0719], ["N", 0.5, 0.5, 0.0719], ["N", 0.6667, 0.8333, 0.0719], ["N", 0.5, 0.0, 0.0719], ["N", 0.6667, 0.3333, 0.0719], ["N", 0.8333, 0.6667, 0.0719], ["N", 0.8333, 0.1667, 0.0719], ["Ga", 0.0, 0.5, 0.1154], ["Ga", 0.1667, 0.8333, 0.1154], ["Ga", 0.0, 0.0, 0.1154], ["Ga", 0.1667, 0.3333, 0.1154], ["Ga", 0.3333, 0.6667, 0.1154], ["Ga", 0.3333, 0.1667, 0.1154], ["Ga", 0.5, 0.5, 0.1154], ["Ga", 0.6667, 0.8333, 0.1154], ["Ga", 0.5, 0.0, 0.1154], ["Ga", 0.6667, 0.3333, 0.1154], ["Ga", 0.8333, 0.6667, 0.1154], ["Ga", 0.8333, 0.1667, 0.1154], ["N", 0.1667, 0.6667, 0.1297], ["N", 0.3333, 1.0, 0.1297], ["N", 0.1667, 0.1667, 0.1297], ["N", 0.3333, 0.5, 0.1297], ["N", 0.5, 0.8333, 0.1297], ["N", 0.5, 0.3333, 0.1297], ["N", 0.6667, 0.6667, 0.1297], ["N", 0.8333, 1.0, 0.1297], ["N", 0.6667, 0.1667, 0.1297], ["N", 0.8333, 0.5, 0.1297], ["N", 0.0, 0.8333, 0.1297], ["N", 1.0, 0.3333, 0.1297], ["Ga", 0.1667, 0.6667, 0.1732], ["Ga", 0.3333, 1.0, 0.1732], ["Ga", 0.1667, 0.1667, 0.1732], ["Ga", 0.3333, 0.5, 0.1732], ["Ga", 0.5, 0.8333, 0.1732], ["Ga", 0.5, 0.3333, 0.1732], ["Ga", 0.6667, 0.6667, 0.1732], ["Ga", 0.8333, 1.0, 0.1732], ["Ga", 0.6667, 0.1667, 0.1732], ["Ga", 0.8333, 0.5, 0.1732], ["Ga", 0.0, 0.8333, 0.1732], ["Ga", 1.0, 0.3333, 0.1732], ["N", 0.0, 0.5, 0.1874], ["N", 0.1667, 0.8333, 0.1874], ["N", 0.0, 0.0, 0.1874], ["N", 0.1667, 0.3333, 0.1874], ["N", 0.3333, 0.6667, 0.1874], ["N", 0.3333, 0.1667, 0.1874], ["N", 0.5, 0.5, 0.1874], ["N", 0.6667, 0.8333, 0.1874], ["N", 0.5, 0.0, 0.1874], ["N", 0.6667, 0.3333, 0.1874], ["N", 0.8333, 0.6667, 0.1874], ["N", 0.8333, 0.1667, 0.1874], ["Ga", 0.0, 0.5, 0.2309], ["Ga", 0.1667, 0.8333, 0.2309], ["Ga", 0.0, 0.0, 0.2309], ["Ga", 0.1667, 0.3333, 0.2309], ["Ga", 0.3333, 0.6667, 0.2309], ["Ga", 0.3333, 0.1667, 0.2309], ["Ga", 0.5, 0.5, 0.2309], ["Ga", 0.6667, 0.8333, 0.2309], ["Ga", 0.5, 0.0, 0.2309], ["Ga", 0.6667, 0.3333, 0.2309], ["Ga", 0.8333, 0.6667, 0.2309], ["Ga", 0.8333, 0.1667, 0.2309], ["N", 0.1667, 0.6667, 0.2451], ["N", 0.3333, 1.0, 0.2451], ["N", 0.1667, 0.1667, 0.2451], ["N", 0.3333, 0.5, 0.2451], ["N", 0.5, 0.8333, 0.2451], ["N", 0.5, 0.3333, 0.2451], ["N", 0.6667, 0.6667, 0.2451], ["N", 0.8333, 1.0, 0.2451], ["N", 0.6667, 0.1667, 0.2451], ["N", 0.8333, 0.5, 0.2451], ["N", 0.0, 0.8333, 0.2451], ["N", 1.0, 0.3333, 0.2451], ["H", 0.3333, 1.0, 0.2678], ["H", 0.1667, 0.1667, 0.2678], ["H", 0.3333, 0.5, 0.2678], ["H", 0.5, 0.8333, 0.2678], ["H", 0.6667, 0.6667, 0.2678], ["H", 0.6667, 0.1667, 0.2678], ["H", 0.8333, 0.5, 0.2678], ["H", 0.0, 0.8333, 0.2678], ["H", 1.0, 0.3333, 0.2678], ["O", 0.6568, 0.7912, 0.9563], ["N", 0.5631, 0.2033, 0.9162], ["Hf", 0.9796, 0.6753, 0.9372], ["Hf", 0.677, 0.5189, 0.6891], ["O", 0.937, 0.0114, 0.841], ["N", 0.673, 0.5449, 0.7683], ["Hf", 0.8272, 0.0692, 0.8139], ["Sr", 0.0386, 0.5103, 0.7453], ["Hf", 0.0853, 0.4478, 0.8885], ["Hf", 0.834, 0.8513, 0.6876], ["Hf", 0.955, 0.1654, 0.9305], ["O", 0.4528, 0.8951, 0.9009], ["Hf", 0.6735, 0.3631, 0.753], ["O", 0.3425, 0.1808, 0.6666], ["O", 0.5553, 0.9364, 0.7731], ["N", 0.0209, 0.0653, 0.9587], ["N", 0.816, 0.1879, 0.9559], ["N", 0.0795, 0.5159, 0.8387], ["O", 0.2981, 0.2138, 0.9072], ["O", 0.7843, 0.5138, 0.9115], ["O", 0.8809, 0.3236, 0.8956], ["Hf", 0.6087, 0.9013, 0.9269], ["O", 0.4833, 0.2754, 0.774], ["O", 0.376, 0.5108, 0.7202], ["Hf", 0.339, 0.3525, 0.6908], ["Hf", 0.1568, 0.7015, 0.8129], ["Hf", 0.882, 0.3758, 0.8205], ["O", 0.631, 0.7513, 0.8977], ["O", 0.8348, 0.3902, 0.7792], ["N", 0.3269, 0.0125, 0.7184], ["O", 0.1791, 0.0262, 0.7829], ["N", 0.1695, 0.1872, 0.7119], ["O", 0.1133, 0.3563, 0.9238], ["Hf", 0.6842, 0.0254, 0.7355], ["Hf", 0.4759, 0.3166, 0.9349], ["Hf", 0.4989, 0.9599, 0.8146], ["O", 0.1773, 0.3361, 0.6632], ["O", 0.8648, 0.863, 0.7862], ["N", 0.8992, 0.7773, 0.9066], ["Hf", 0.5024, 0.6888, 0.6882], ["Sr", 0.0433, 0.1187, 0.7576], ["Hf", 0.4967, 0.1696, 0.6966], ["N", 0.514, 0.3584, 0.7172], ["O", 0.736, 0.1764, 0.8295], ["O", 0.4787, 0.6381, 0.7717], ["O", 0.0653, 0.6331, 0.898], ["O", 0.2906, 0.3428, 0.788], ["N", 0.0051, 0.0094, 0.665], ["Hf", 0.8442, 0.8939, 0.8811], ["Sr", 0.5865, 0.2748, 0.8641], ["O", 0.4855, 0.0178, 0.6671], ["O", 0.7106, 0.6863, 0.7164], ["Hf", 0.8404, 0.3397, 0.6888], ["N", 0.5097, 0.5116, 0.6662], ["N", 0.5054, 0.8388, 0.7185], ["O", 0.7948, 0.468, 0.8444], ["O", 0.8457, 0.1907, 0.6633], ["Sr", 0.6363, 0.688, 0.8123], ["Hf", 0.6824, 0.6405, 0.9285], ["O", 0.6442, 0.9074, 0.8277], ["Hf", 0.1868, 0.8892, 0.7525], ["N", 0.0214, 0.728, 0.7826], ["N", 0.147, 0.8474, 0.9551], ["N", 0.0202, 0.8714, 0.726], ["Hf", 0.4102, 0.0151, 0.9319], ["Hf", 0.8569, 0.7238, 0.7561], ["Hf", 0.2091, 0.4394, 0.8176], ["O", 0.8308, 0.6797, 0.6645], ["O", 0.3462, 0.809, 0.8394], ["O", 0.3921, 0.304, 0.8458], ["O", 0.9738, 0.4924, 0.6648], ["Hf", 0.3443, 0.1907, 0.8071], ["Hf", 0.3341, 0.84, 0.6909], ["O", 0.0343, 0.063, 0.8972], ["O", 0.8239, 0.6702, 0.9621], ["O", 0.7858, 0.0205, 0.9043], ["O", 0.2265, 0.7354, 0.7314], ["Hf", 0.2582, 0.7899, 0.8797], ["N", 0.6623, 0.1927, 0.7231], ["N", 0.6724, 0.8304, 0.665], ["O", 0.4106, 0.5752, 0.8354], ["O", 0.5253, 0.4772, 0.9012], ["O", 0.8188, 0.4878, 0.7193], ["N", 0.086, 0.7778, 0.8469], ["O", 0.315, 0.8568, 0.7854], ["O", 0.2955, 0.6206, 0.892], ["Hf", 0.9044, 0.6384, 0.8703], ["O", 0.9736, 0.3121, 0.7149], ["O", 0.845, 0.0158, 0.7142], ["N", 0.1945, 0.367, 0.8642], ["O", 0.818, 0.087, 0.7707], ["O", 0.4644, 0.1137, 0.823], ["Hf", 0.2004, 0.1874, 0.8693], ["O", 0.9565, 0.4999, 0.9576], ["Hf", 0.0105, 0.1852, 0.687], ["Hf", 0.0167, 0.8859, 0.8191], ["Hf", 0.3965, 0.5258, 0.8767], ["O", 0.0063, 0.274, 0.8098], ["O", 0.1841, 0.8602, 0.6661], ["Hf", 0.1451, 0.0218, 0.933], ["O", 0.6646, 0.3379, 0.6666], ["O", 0.2141, 0.5786, 0.7852], ["O", 0.8305, 0.7502, 0.8472], ["O", 0.185, 0.057, 0.8369], ["O", 0.6507, 0.3574, 0.9631], ["O", 0.5158, 0.4998, 0.9579], ["N", 0.3366, 0.1399, 0.9581], ["Hf", 0.4607, 0.4565, 0.7565], ["Hf", 0.1615, 0.0091, 0.6925], ["N", 0.5113, 0.9531, 0.9593], ["Hf", 0.3961, 0.7502, 0.7574], ["Hf", 0.7708, 0.3234, 0.9327], ["N", 0.3474, 0.6937, 0.6664], ["O", 0.2458, 0.9447, 0.9]]}, "structure_after_r2scan": {"lattice_angstrom": [[9.567, 5.524, 0.0], [-9.567, 5.524, 0.0], [0.0, 0.0, 44.993]], "sites_fractional": [["Ga", 0.0021, 0.503, 0.6244], ["Ga", 0.1686, 0.8351, 0.6244], ["Ga", 0.0027, 0.0023, 0.6231], ["Ga", 0.1724, 0.339, 0.6218], ["Ga", 0.3359, 0.6703, 0.625], ["Ga", 0.3365, 0.1694, 0.6238], ["Ga", 0.5058, 0.5068, 0.6241], ["Ga", 0.6687, 0.8362, 0.6236], ["Ga", 0.5012, 0.0016, 0.6251], ["Ga", 0.6685, 0.3359, 0.6231], ["Ga", 0.8354, 0.6704, 0.6226], ["Ga", 0.8366, 0.1691, 0.6219], ["N", 0.1681, 0.669, 0.6101], ["N", 0.3356, 0.0028, 0.61], ["N", 0.1711, 0.1695, 0.6091], ["N", 0.3385, 0.5056, 0.6092], ["N", 0.5021, 0.8383, 0.6095], ["N", 0.5023, 0.3359, 0.6098], ["N", 0.6699, 0.67, 0.6082], ["N", 0.8363, 0.0031, 0.6087], ["N", 0.6673, 0.1684, 0.6101], ["N", 0.8342, 0.5018, 0.6094], ["N", 0.0038, 0.8354, 0.6093], ["N", 0.004, 0.3376, 0.6089], ["Ga", 0.1671, 0.667, 0.5666], ["Ga", 0.3337, 0.0003, 0.5664], ["Ga", 0.1673, 0.1668, 0.5659], ["Ga", 0.3346, 0.5016, 0.5661], ["Ga", 0.5002, 0.8341, 0.5664], ["Ga", 0.5001, 0.334, 0.5662], ["Ga", 0.6669, 0.667, 0.5657], ["Ga", 0.8334, 0.9998, 0.5658], ["Ga", 0.666, 0.1663, 0.5662], ["Ga", 0.8336, 0.5004, 0.5661], ["Ga", 0.0007, 0.8335, 0.566], ["Ga", 0.0008, 0.3344, 0.5658], ["N", 0.0, 0.5, 0.5516], ["N", 0.1667, 0.8333, 0.5516], ["N", 0.0, 0.0, 0.5516], ["N", 0.1667, 0.3333, 0.5516], ["N", 0.3333, 0.6667, 0.5516], ["N", 0.3333, 0.1667, 0.5516], ["N", 0.5, 0.5, 0.5516], ["N", 0.6667, 0.8333, 0.5516], ["N", 0.5, 0.0, 0.5516], ["N", 0.6667, 0.3333, 0.5516], ["N", 0.8333, 0.6667, 0.5516], ["N", 0.8333, 0.1667, 0.5516], ["Ga", 0.0, 0.5, 0.5081], ["Ga", 0.1667, 0.8333, 0.5081], ["Ga", 0.0, 0.0, 0.5081], ["Ga", 0.1667, 0.3333, 0.5081], ["Ga", 0.3333, 0.6667, 0.5081], ["Ga", 0.3333, 0.1667, 0.5081], ["Ga", 0.5, 0.5, 0.5081], ["Ga", 0.6667, 0.8333, 0.5081], ["Ga", 0.5, 0.0, 0.5081], ["Ga", 0.6667, 0.3333, 0.5081], ["Ga", 0.8333, 0.6667, 0.5081], ["Ga", 0.8333, 0.1667, 0.5081], ["N", 0.1667, 0.6667, 0.4939], ["N", 0.3333, 1.0, 0.4939], ["N", 0.1667, 0.1667, 0.4939], ["N", 0.3333, 0.5, 0.4939], ["N", 0.5, 0.8333, 0.4939], ["N", 0.5, 0.3333, 0.4939], ["N", 0.6667, 0.6667, 0.4939], ["N", 0.8333, 1.0, 0.4939], ["N", 0.6667, 0.1667, 0.4939], ["N", 0.8333, 0.5, 0.4939], ["N", 0.0, 0.8333, 0.4939], ["N", 1.0, 0.3333, 0.4939], ["Ga", 0.1667, 0.6667, 0.4504], ["Ga", 0.3333, 1.0, 0.4504], ["Ga", 0.1667, 0.1667, 0.4504], ["Ga", 0.3333, 0.5, 0.4504], ["Ga", 0.5, 0.8333, 0.4504], ["Ga", 0.5, 0.3333, 0.4504], ["Ga", 0.6667, 0.6667, 0.4504], ["Ga", 0.8333, 1.0, 0.4504], ["Ga", 0.6667, 0.1667, 0.4504], ["Ga", 0.8333, 0.5, 0.4504], ["Ga", 0.0, 0.8333, 0.4504], ["Ga", 1.0, 0.3333, 0.4504], ["N", 0.0, 0.5, 0.4362], ["N", 0.1667, 0.8333, 0.4362], ["N", 0.0, 0.0, 0.4362], ["N", 0.1667, 0.3333, 0.4362], ["N", 0.3333, 0.6667, 0.4362], ["N", 0.3333, 0.1667, 0.4362], ["N", 0.5, 0.5, 0.4362], ["N", 0.6667, 0.8333, 0.4362], ["N", 0.5, 0.0, 0.4362], ["N", 0.6667, 0.3333, 0.4362], ["N", 0.8333, 0.6667, 0.4362], ["N", 0.8333, 0.1667, 0.4362], ["Ga", 0.0, 0.5, 0.3927], ["Ga", 0.1667, 0.8333, 0.3927], ["Ga", 0.0, 0.0, 0.3927], ["Ga", 0.1667, 0.3333, 0.3927], ["Ga", 0.3333, 0.6667, 0.3927], ["Ga", 0.3333, 0.1667, 0.3927], ["Ga", 0.5, 0.5, 0.3927], ["Ga", 0.6667, 0.8333, 0.3927], ["Ga", 0.5, 0.0, 0.3927], ["Ga", 0.6667, 0.3333, 0.3927], ["Ga", 0.8333, 0.6667, 0.3927], ["Ga", 0.8333, 0.1667, 0.3927], ["N", 0.1667, 0.6667, 0.3785], ["N", 0.3333, 1.0, 0.3785], ["N", 0.1667, 0.1667, 0.3785], ["N", 0.3333, 0.5, 0.3785], ["N", 0.5, 0.8333, 0.3785], ["N", 0.5, 0.3333, 0.3785], ["N", 0.6667, 0.6667, 0.3785], ["N", 0.8333, 1.0, 0.3785], ["N", 0.6667, 0.1667, 0.3785], ["N", 0.8333, 0.5, 0.3785], ["N", 0.0, 0.8333, 0.3785], ["N", 1.0, 0.3333, 0.3785], ["H", 0.3333, 1.0, 0.3558], ["H", 0.1667, 0.1667, 0.3558], ["H", 0.3333, 0.5, 0.3558], ["H", 0.5, 0.8333, 0.3558], ["H", 0.6667, 0.6667, 0.3558], ["H", 0.6667, 0.1667, 0.3558], ["H", 0.8333, 0.5, 0.3558], ["H", 0.0, 0.8333, 0.3558], ["H", 1.0, 0.3333, 0.3558], ["Ga", 0.9917, 0.4951, 0.9983], ["Ga", 0.1647, 0.8381, 0.9967], ["Ga", 0.9964, 0.0035, 0.9979], ["Ga", 0.1621, 0.3261, 0.0053], ["Ga", 0.332, 0.6684, 0.0058], ["Ga", 0.3332, 0.1584, 0.9994], ["Ga", 0.5037, 0.497, 0.9988], ["Ga", 0.6648, 0.8253, 0.9981], ["Ga", 0.5014, 0.9932, 0.9991], ["Ga", 0.6623, 0.3327, 0.0025], ["Ga", 0.8317, 0.6655, 0.0025], ["Ga", 0.8231, 0.1613, 0.9965], ["N", 0.1616, 0.6647, 0.0123], ["N", 0.3334, 0.9928, 0.0144], ["N", 0.1682, 0.1643, 0.015], ["N", 0.332, 0.4978, 0.0123], ["N", 0.5022, 0.8269, 0.0154], ["N", 0.493, 0.3297, 0.0152], ["N", 0.6631, 0.6625, 0.0149], ["N", 0.8264, 0.9969, 0.0129], ["N", 0.6628, 0.1642, 0.0145], ["N", 0.8326, 0.4987, 0.0157], ["N", 0.999, 0.8373, 0.014], ["N", 0.9963, 0.3304, 0.0129], ["Ga", 0.164, 0.6672, 0.0573], ["Ga", 0.3335, 0.9988, 0.0572], ["Ga", 0.1671, 0.1644, 0.0582], ["Ga", 0.3347, 0.4995, 0.0582], ["Ga", 0.5026, 0.8348, 0.0584], ["Ga", 0.4987, 0.3324, 0.0578], ["Ga", 0.6663, 0.6669, 0.0578], ["Ga", 0.8324, 0.9997, 0.0564], ["Ga", 0.6662, 0.166, 0.0574], ["Ga", 0.833, 0.4999, 0.0582], ["Ga", 0.0006, 0.8349, 0.0571], ["Ga", 0.9973, 0.3326, 0.0574], ["N", 0.0, 0.5, 0.0719], ["N", 0.1667, 0.8333, 0.0719], ["N", 0.0, 0.0, 0.0719], ["N", 0.1667, 0.3333, 0.0719], ["N", 0.3333, 0.6667, 0.0719], ["N", 0.3333, 0.1667, 0.0719], ["N", 0.5, 0.5, 0.0719], ["N", 0.6667, 0.8333, 0.0719], ["N", 0.5, 0.0, 0.0719], ["N", 0.6667, 0.3333, 0.0719], ["N", 0.8333, 0.6667, 0.0719], ["N", 0.8333, 0.1667, 0.0719], ["Ga", 0.0, 0.5, 0.1154], ["Ga", 0.1667, 0.8333, 0.1154], ["Ga", 0.0, 0.0, 0.1154], ["Ga", 0.1667, 0.3333, 0.1154], ["Ga", 0.3333, 0.6667, 0.1154], ["Ga", 0.3333, 0.1667, 0.1154], ["Ga", 0.5, 0.5, 0.1154], ["Ga", 0.6667, 0.8333, 0.1154], ["Ga", 0.5, 0.0, 0.1154], ["Ga", 0.6667, 0.3333, 0.1154], ["Ga", 0.8333, 0.6667, 0.1154], ["Ga", 0.8333, 0.1667, 0.1154], ["N", 0.1667, 0.6667, 0.1297], ["N", 0.3333, 1.0, 0.1297], ["N", 0.1667, 0.1667, 0.1297], ["N", 0.3333, 0.5, 0.1297], ["N", 0.5, 0.8333, 0.1297], ["N", 0.5, 0.3333, 0.1297], ["N", 0.6667, 0.6667, 0.1297], ["N", 0.8333, 1.0, 0.1297], ["N", 0.6667, 0.1667, 0.1297], ["N", 0.8333, 0.5, 0.1297], ["N", 0.0, 0.8333, 0.1297], ["N", 1.0, 0.3333, 0.1297], ["Ga", 0.1667, 0.6667, 0.1732], ["Ga", 0.3333, 1.0, 0.1732], ["Ga", 0.1667, 0.1667, 0.1732], ["Ga", 0.3333, 0.5, 0.1732], ["Ga", 0.5, 0.8333, 0.1732], ["Ga", 0.5, 0.3333, 0.1732], ["Ga", 0.6667, 0.6667, 0.1732], ["Ga", 0.8333, 1.0, 0.1732], ["Ga", 0.6667, 0.1667, 0.1732], ["Ga", 0.8333, 0.5, 0.1732], ["Ga", 0.0, 0.8333, 0.1732], ["Ga", 1.0, 0.3333, 0.1732], ["N", 0.0, 0.5, 0.1874], ["N", 0.1667, 0.8333, 0.1874], ["N", 0.0, 0.0, 0.1874], ["N", 0.1667, 0.3333, 0.1874], ["N", 0.3333, 0.6667, 0.1874], ["N", 0.3333, 0.1667, 0.1874], ["N", 0.5, 0.5, 0.1874], ["N", 0.6667, 0.8333, 0.1874], ["N", 0.5, 0.0, 0.1874], ["N", 0.6667, 0.3333, 0.1874], ["N", 0.8333, 0.6667, 0.1874], ["N", 0.8333, 0.1667, 0.1874], ["Ga", 0.0, 0.5, 0.2309], ["Ga", 0.1667, 0.8333, 0.2309], ["Ga", 0.0, 0.0, 0.2309], ["Ga", 0.1667, 0.3333, 0.2309], ["Ga", 0.3333, 0.6667, 0.2309], ["Ga", 0.3333, 0.1667, 0.2309], ["Ga", 0.5, 0.5, 0.2309], ["Ga", 0.6667, 0.8333, 0.2309], ["Ga", 0.5, 0.0, 0.2309], ["Ga", 0.6667, 0.3333, 0.2309], ["Ga", 0.8333, 0.6667, 0.2309], ["Ga", 0.8333, 0.1667, 0.2309], ["N", 0.1667, 0.6667, 0.2451], ["N", 0.3333, 1.0, 0.2451], ["N", 0.1667, 0.1667, 0.2451], ["N", 0.3333, 0.5, 0.2451], ["N", 0.5, 0.8333, 0.2451], ["N", 0.5, 0.3333, 0.2451], ["N", 0.6667, 0.6667, 0.2451], ["N", 0.8333, 1.0, 0.2451], ["N", 0.6667, 0.1667, 0.2451], ["N", 0.8333, 0.5, 0.2451], ["N", 0.0, 0.8333, 0.2451], ["N", 1.0, 0.3333, 0.2451], ["H", 0.3333, 1.0, 0.2678], ["H", 0.1667, 0.1667, 0.2678], ["H", 0.3333, 0.5, 0.2678], ["H", 0.5, 0.8333, 0.2678], ["H", 0.6667, 0.6667, 0.2678], ["H", 0.6667, 0.1667, 0.2678], ["H", 0.8333, 0.5, 0.2678], ["H", 0.0, 0.8333, 0.2678], ["H", 1.0, 0.3333, 0.2678], ["O", 0.6583, 0.7888, 0.9566], ["N", 0.5614, 0.1943, 0.9167], ["Hf", 0.9827, 0.6709, 0.9368], ["Hf", 0.6837, 0.516, 0.6897], ["O", 0.947, 0.0088, 0.8421], ["N", 0.6817, 0.5412, 0.768], ["Hf", 0.8301, 0.0505, 0.8126], ["Sr", 0.0436, 0.5077, 0.7449], ["Hf", 0.0875, 0.4422, 0.8879], ["Hf", 0.8345, 0.8472, 0.6874], ["Hf", 0.9557, 0.1649, 0.9295], ["O", 0.4531, 0.8877, 0.902], ["Hf", 0.681, 0.3588, 0.7533], ["O", 0.3464, 0.1765, 0.6667], ["O", 0.5621, 0.9317, 0.7732], ["N", 0.0201, 0.0634, 0.9583], ["N", 0.812, 0.1779, 0.9554], ["N", 0.0802, 0.504, 0.8379], ["O", 0.2994, 0.2089, 0.9063], ["O", 0.7894, 0.5055, 0.9114], ["O", 0.8845, 0.31, 0.8966], ["Hf", 0.6135, 0.9018, 0.9271], ["O", 0.4925, 0.2745, 0.7746], ["O", 0.3809, 0.5056, 0.7204], ["Hf", 0.3438, 0.3472, 0.691], ["Hf", 0.1625, 0.6941, 0.8129], ["Hf", 0.8822, 0.3594, 0.8206], ["O", 0.6367, 0.7515, 0.8985], ["O", 0.8422, 0.385, 0.7798], ["N", 0.3306, 0.0071, 0.7182], ["O", 0.1872, 0.0245, 0.7828], ["N", 0.1731, 0.1822, 0.7117], ["O", 0.1197, 0.3533, 0.9235], ["Hf", 0.6891, 0.0204, 0.7354], ["Hf", 0.4756, 0.3114, 0.9343], ["Hf", 0.5077, 0.9549, 0.8151], ["O", 0.1812, 0.3307, 0.6631], ["O", 0.869, 0.8631, 0.7877], ["N", 0.8996, 0.7695, 0.9065], ["Hf", 0.5037, 0.6828, 0.6881], ["Sr", 0.0579, 0.1283, 0.7585], ["Hf", 0.5012, 0.164, 0.6968], ["N", 0.5185, 0.353, 0.7171], ["O", 0.7331, 0.1565, 0.8275], ["O", 0.4859, 0.6328, 0.772], ["O", 0.0675, 0.6265, 0.898], ["O", 0.2928, 0.3343, 0.7873], ["N", 0.0079, 0.004, 0.6651], ["Hf", 0.8451, 0.8877, 0.881], ["Sr", 0.5839, 0.2639, 0.864], ["O", 0.4879, 0.0126, 0.667], ["O", 0.7177, 0.6838, 0.7165], ["Hf", 0.8451, 0.3359, 0.6888], ["N", 0.5142, 0.5071, 0.6663], ["N", 0.5092, 0.8331, 0.7185], ["O", 0.7973, 0.4545, 0.8448], ["O", 0.8506, 0.1874, 0.6631], ["Sr", 0.6372, 0.6713, 0.8133], ["Hf", 0.6839, 0.6378, 0.9284], ["O", 0.6483, 0.8919, 0.8276], ["Hf", 0.1952, 0.8864, 0.7529], ["N", 0.027, 0.7273, 0.7833], ["N", 0.1519, 0.8457, 0.9547], ["N", 0.0266, 0.8655, 0.7264], ["Hf", 0.4041, 0.0047, 0.9325], ["Hf", 0.8645, 0.7264, 0.7569], ["Hf", 0.2091, 0.4283, 0.8169], ["O", 0.8313, 0.6749, 0.6641], ["O", 0.3509, 0.8052, 0.8398], ["O", 0.3924, 0.2995, 0.8461], ["O", 0.9769, 0.489, 0.6645], ["Hf", 0.3496, 0.1853, 0.807], ["Hf", 0.3355, 0.8343, 0.6912], ["O", 0.0344, 0.0558, 0.8978], ["O", 0.8268, 0.6653, 0.9619], ["O", 0.7888, 0.0178, 0.9037], ["O", 0.2331, 0.7319, 0.7315], ["Hf", 0.2607, 0.7835, 0.8797], ["N", 0.6683, 0.1886, 0.7229], ["N", 0.673, 0.8247, 0.6647], ["O", 0.4095, 0.5633, 0.8351], ["O", 0.5315, 0.4744, 0.901], ["O", 0.8237, 0.4815, 0.7191], ["N", 0.0882, 0.7669, 0.8471], ["O", 0.3215, 0.8502, 0.7857], ["O", 0.2969, 0.6112, 0.8906], ["Hf", 0.9047, 0.6292, 0.8699], ["O", 0.979, 0.3096, 0.7148], ["O", 0.8485, 0.012, 0.7134], ["N", 0.1904, 0.3546, 0.8634], ["O", 0.825, 0.0806, 0.7697], ["O", 0.4674, 0.1062, 0.8227], ["Hf", 0.1956, 0.1747, 0.8687], ["O", 0.9591, 0.4966, 0.9578], ["Hf", 0.0151, 0.1815, 0.6873], ["Hf", 0.0235, 0.8787, 0.8195], ["Hf", 0.3918, 0.5076, 0.8759], ["O", 0.0081, 0.2595, 0.8094], ["O", 0.1873, 0.8548, 0.6659], ["Hf", 0.1449, 0.0201, 0.9329], ["O", 0.6696, 0.3353, 0.6665], ["O", 0.2174, 0.5707, 0.7848], ["O", 0.8348, 0.7431, 0.8474], ["O", 0.1923, 0.0483, 0.837], ["O", 0.6512, 0.3532, 0.9628], ["O", 0.5158, 0.4948, 0.9578], ["N", 0.3352, 0.1376, 0.9579], ["Hf", 0.4678, 0.4515, 0.7565], ["Hf", 0.1638, 0.0028, 0.6927], ["N", 0.5043, 0.9411, 0.9598], ["Hf", 0.4029, 0.7443, 0.7576], ["Hf", 0.7687, 0.3177, 0.9322], ["N", 0.3494, 0.6884, 0.6665], ["O", 0.2457, 0.9383, 0.8998]]}, "definitions": "The barrier for holes is the channel's valence edge less the insulator's, and that for electrons is the insulator's conduction edge less the channel's. By our own rule, the glass's valence edge passes over one filled level for every 20 anions, which in oxides usually puts it 0.2 to 0.7 eV under the highest, and with nitrogen can put it further. Its conduction edge passes over up to as many empty levels that are spread over fewer than ten atoms.", "run_times": ["r²SCAN and HSE06 on the channel's crystal (4 atoms): 11 s on 16 vCPUs (Intel Xeon).", "melt, quench and vibrations of the glass with PET-MAD, 6 runs (106 atoms): 1,792 to 1,857 s each on 4 vCPUs (AMD EPYC).", "r²SCAN relaxation of the glass in the DFT code, 6 runs (106 atoms): 290 to 1,511 s each on 16 vCPUs (AMD EPYC, Intel Xeon).", "levels of the glass in the DFT code, once with HSE06 and twice with dielectric-dependent PBE0, 6 runs (106 atoms): 630 to 1,438 s each on 16 vCPUs (AMD EPYC, Intel Xeon).", "melt and quench of the insulator on the channel with PET-MAD, 10 runs (282 atoms): 533 to 1,415 s each on 16 vCPUs (AMD EPYC, Intel Xeon).", "r²SCAN relaxation of the stack in the DFT code, 10 runs (372 atoms): 473 to 974 s each on 16 vCPUs (AMD EPYC, Intel Xeon)."]}